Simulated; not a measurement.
{"formula": "Cd2ZnTe2Se", "space_group": "Cmc2_1", "property": "lattice thermal conductivity", "of": {"temperature_K": 300}, "method": {"name": "the phonons' Boltzmann equation with three-phonon, four-phonon and isotope scattering, and wave-like tunnelling between branches, on forces from r²SCAN+rVV10", "program": "The DFT code, phono3py 4.13 and FourPhonon 1.3, with our own scripts for the force constants", "known_error": "In our test of r²SCAN near 300 K on 44 crystals that are bonded in three dimensions, it lay typically 13% above single crystals' measured values and 50% above polycrystals', and one in ten was off by a factor of 2."}, "notes": ["Cd and Zn are ordered here on sites with like surroundings, over which a real sample may mix them at random. The conductivity is the ordered model's. Scattering by disorder is left out, so the disordered alloy's may be several times lower, above all where it mixes unlike masses.", "The conductivity is a mean over directions, for the perfect lattice as it is at 0 K, whether or not that survives to this temperature.", "The force constants were fitted to the forces in 118 randomly displaced supercells, with Born charges found by perturbation theory with r²SCAN.", "The strongest bonds set the cubic forces' share, which says little of a loosely held atom.", "The carriers' medians are weighted by the heat that each mode carries, and that of the free path needn't be the product of the other two. These medians follow whichever modes still carry the heat, so more scattering can raise them.", "Branches are counted from the lowest at each wavevector.", "The phonons' mesh has 810 wavevectors, and a listed mode's share of the heat is that of all its equivalent wavevectors together. The modes nearest Γ also stand for the longer waves that the mesh misses, so their shares, and those of the lowest frequencies, depend on the mesh. The four-phonon rates are sampled at random, so the lifetime and share of a mode that is scattered mostly that way can be far off.", "Tunnelling between branches is in the conductivity, and is left out of the shares of the heat and of the medians.", "The grains' walls are taken to scatter every phonon. The values by axis within one grain have the bulk crystal's tunnelling.", "Wavevectors q are in the reciprocal axes of the conventional cell.", "The values leave out spin–orbit coupling.", "The remaining notes are on the crystal's structure and ground state.", "The gap in r²SCAN+rVV10 is typically 20 to 30% too narrow, by our tests.", "With spin–orbit coupling a gap in r²SCAN+rVV10 is usually too narrow, so it needn't be nearer the real one than the gap without."], "structure": {"cell": {"a": 13.283, "b": 7.594, "c": 7.158}, "sites": [["Cd", "8b", 0.1564, 0.1779, 0], ["Zn", "4a", 0, 0.3558, 0.4768], ["Te", "8b", 0.1562, 0.1794, 0.6063], ["Se", "4a", 0, 0.3562, 0.1321]], "relaxed_in": "r²SCAN+rVV10", "starting_structure": "a calculated one from the Alexandria database"}, "values": {"conductivity_W_per_m_K": 3.5, "conductivity_by_axis_W_per_m_K": {"a": 3.3, "b": 3.4, "c": 3.7}, "isotopically_pure_conductivity_W_per_m_K": 3.5, "conductivity_in_100_nm_grains_W_per_m_K": 1.7, "conductivity_by_axis_within_one_100_nm_grain_W_per_m_K": {"a": 1.6, "b": 1.7, "c": 1.8}, "frequency_below_which_heat_is_carried_in_100_nm_grains_cm-1": {"50%": 35, "90%": 95}, "percent_of_heat_by_the_lowest_three_branches_in_100_nm_grains": 50, "lattice_thermal_diffusivity_mm2_per_s": 2.6, "isochoric_heat_capacity_MJ_per_m3_K": 1.33, "heat_carriers": {"median_free_path_nm": 150, "median_speed_km_per_s": 1.6, "median_lifetime_ps": 80, "percent_of_heat_capacity_that_carries_half_the_heat": 0.53}, "frequency_below_which_heat_is_carried_cm-1": {"50%": 24, "90%": 70}, "percent_of_heat_by_frequency_cm-1": {"0 to 20": 41, "20 to 30": 29, "30 to 40": 9, "40 to 50": 6, "50 to 60": 4, "60 to 70": 2, "70 to 80": 2, "80 to 90": 2, "90 to 100": 2, "over 100": 4}, "percent_of_heat_by_branch": {"1": 25, "2": 27, "3": 21, "4": 4, "5": 2, "6": 2, "7 to 36": 18}, "modes_that_carry_the_most_heat": [{"branch": 3, "at": "q = (0, 0, 1/9)", "equivalent_wavevectors": 2, "frequency_cm-1": 21, "speed_km_per_s": 3.9, "lifetime_ps": 130, "percent_of_heat": 3.3}, {"branch": 3, "at": "q = (0, 1/9, 0)", "equivalent_wavevectors": 2, "frequency_cm-1": 17, "speed_km_per_s": 3.5, "lifetime_ps": 180, "percent_of_heat": 3.2}, {"branch": 3, "at": "q = (1/5, 0, 0)", "equivalent_wavevectors": 2, "frequency_cm-1": 18, "speed_km_per_s": 3.5, "lifetime_ps": 160, "percent_of_heat": 3.1}, {"branch": 2, "at": "q = (1/5, 1/9, 1/9)", "equivalent_wavevectors": 8, "frequency_cm-1": 16, "speed_km_per_s": 1.9, "lifetime_ps": 160, "percent_of_heat": 2.9}, {"branch": 3, "at": "q = (1/5, 1/9, 0)", "equivalent_wavevectors": 4, "frequency_cm-1": 24, "speed_km_per_s": 3.4, "lifetime_ps": 84, "percent_of_heat": 2.5}, {"branch": 3, "at": "q = (1/5, 0, 1/9)", "equivalent_wavevectors": 4, "frequency_cm-1": 25, "speed_km_per_s": 3.3, "lifetime_ps": 82, "percent_of_heat": 2.4}, {"branch": 3, "at": "q = (0, 1/9, 1/9)", "equivalent_wavevectors": 4, "frequency_cm-1": 24, "speed_km_per_s": 3.3, "lifetime_ps": 80, "percent_of_heat": 2.4}, {"branch": 1, "at": "q = (1/5, 1/9, 1/9)", "equivalent_wavevectors": 8, "frequency_cm-1": 14, "speed_km_per_s": 1.6, "lifetime_ps": 170, "percent_of_heat": 2.0}], "heat_capacity_weighted_anharmonic_linewidth_percent_of_frequency": 2.1, "cubic_forces_at_classical_thermal_displacements_percent_of_harmonic": 23, "four_phonon_percent_of_heat_carrying_phonons_scattering": 21, "tunnelling_percent_of_conductivity": 3}, "ground_state": {"method": "r²SCAN+rVV10", "program": "dft", "energy_above_hull_meV_per_atom": 30, "magnetic_order": "none"}, "notes_on_the_results": {"notes": ["The conductivity would be 29% higher without four-phonon scattering, and 1% lower in the relaxation-time approximation.", "Our own correction for the longest sound waves, which phono3py's mesh samples poorly, gives 15% of the conductivity.", "Tunnelling isn't calculated again for the mean values without four-phonon scattering, with one isotope of each element and in grains, but is held at 0.10 W/(m K).", "By the fitted force constants, the lowest optical mode at Γ is 32 cm⁻¹, with 47% of its kinetic energy on Cd and 38% on Te; and the lowest mode of the waves that double the cell, at q = (0, 0, 1/2), is 27 cm⁻¹, moving the atoms mostly along a, with 46% of its kinetic energy on Cd and 39% on Te. Under 40 cm⁻¹ the fit can be off by tens of cm⁻¹, and can hide a weak instability.", "A separate calculation of its harmonic spectrum, by frozen waves, found no imaginary mode at its own wavevectors."]}, "run_times": {"this_property": ["Drawing of randomly displaced supercells: 2 s on 4 vCPUs (AMD EPYC).", "r²SCAN+rVV10 single point, 122 runs: from 14 s (36 atoms, 2×2×2 k-mesh) to 59 s (60 atoms, 2×2×2 k-mesh) on 16 vCPUs (AMD EPYC), summing to 57 min.", "r²SCAN DFPT permittivity and Born charges with their ground state (12 atoms, 72 k-points, 6×6×6 k-mesh for the density and further k-points of its own for the field's response): 8.9 min on 4 vCPUs (Intel Xeon 6975P-C).", "phono3py and FourPhonon, phonon Boltzmann transport with three-phonon scattering and randomly sampled four-phonon processes, after a fit of force constants to given forces (12 atoms, 810 three-phonon q-points): 3.8 min on 16 vCPUs (AMD EPYC).", "Together these used 17 vCPU-hours."]}}